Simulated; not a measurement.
{"formula": "Sr2Mg3H10", "space_group": "C2/m", "property": "band gap under pressure", "method": {"name": "r²SCAN, from cells of slightly less and more volume with the shape and atoms relaxed, at 0 K", "program": "dft", "known_error": "In our tests of r²SCAN on nine mostly stiff crystals without moments, the gap's dE/d ln V was on average 1.0 eV from the measured one and its dE/dP 7 meV per GPa, though a soft crystal's error per GPa can be many times that."}, "notes": ["The remaining notes are on the crystal's structure and ground state.", "The gap in r²SCAN is typically 20 to 30% too narrow, by our tests."], "caution": "Some of these results are doubtful; see the notes after them.", "values": {"gap_slope_with_pressure_meV_per_GPa": 5.8, "gap_slope_with_log_volume_eV": -0.26, "least_direct_gap_slope_with_log_volume_eV": -1.18, "hydrostatic_bulk_modulus_GPa": 44.5}, "structure": {"cell": {"a": 17.508, "b": 5.68, "c": 7.419, "beta": 111.31}, "sites": [["Sr", "4i", 0.1161, 0, 0.7211], ["Sr", "4i", 0.2196, 0, 0.3145], ["Mg", "4g", 0, 0.2428, 0], ["Mg", "4i", 0.3251, 0, 0.9805], ["Mg", "4i", 0.4247, 0, 0.5515], ["H", "4e", 0.25, 0.25, 0], ["H", "4h", 0, 0.2695, 0.5], ["H", "4i", 0.0157, 0, 0.1886], ["H", "4i", 0.262, 0, 0.7124], ["H", "4i", 0.3645, 0, 0.2574], ["H", "4i", 0.4791, 0, 0.8224], ["H", "8j", 0.1134, 0.2291, 0.0277], ["H", "8j", 0.1534, 0.2561, 0.4825]], "relaxed_in": "r²SCAN", "starting_structure": "a calculated one from the Materials Project"}, "ground_state": {"method": "r²SCAN", "program": "dft", "energy_above_hull_meV_per_atom": 1, "band_gap_eV": 3.44, "magnetic_order": "none"}, "notes_on_the_results": {"notes": ["With 2% less and more volume (steps of 0.02 in ln V), and the shape and atoms relaxed, the pressure changes by +0.92 and −0.86 GPa, which is a bulk modulus of 44.5 GPa. Each 1% of volume changes a by 0.29%, b by 0.28% and c by 0.42%, and the angles too.", "The r²SCAN gap changes by +5 meV when squeezed and by −6 meV when stretched, so dE/d ln V is −0.26 eV and dE/dP is 5.8 meV per GPa.", "The least direct gap changes by +23 meV when squeezed and by −24 meV when stretched, so its dE/d ln V is −1.18 eV and its dE/dP is 26.4 meV per GPa.", "A slope of under 1 eV in the volume is within the method's error, so even its sign is unsure."]}, "run_times": {"this_property": ["r²SCAN relaxation in a fixed cell, 7 runs (30 atoms, 120 k-points): from 13 s (1 step) to 25 s (4 steps) on 16 vCPUs (AMD EPYC), summing to 2.1 min.", "r²SCAN single point with band energies, 3 runs (30 atoms, 36 k-points, bands at 50 k-points): 8 to 10 s each on 16 vCPUs (AMD EPYC), summing to 27 s.", "Together these used 42 vCPU-minutes."]}}